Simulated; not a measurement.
{"formula": "La7Zr", "space_group": "Fm-3m", "property": "plasma frequency and Fermi velocity", "method": {"name": "r²SCAN", "program": "The DFT code and BoltzTraP2 26.3.1", "known_error": "In our tests on 28 metals, its plasma frequencies missed the measured ones by 13% in the median and were mostly too high, most of all in the magnets Fe and FeSn, at 1.7 and 2.6 times the measured."}, "notes": ["BoltzTraP2 interpolated the bands from 6944 irreducible k-points. The sums over the Fermi surface are at 300 K, without spin–orbit coupling, averaged over magnetic domains. The plasma frequency is Drude's, unscreened. All electrons are taken to have one mean free path λ, which isn't calculated. Correlations that make electrons heavier are left out.", "These are the figures of the magnetic order that is given, and can change much with that order."], "caution": "The crystal's structure or ground state is in some doubt; see the notes after the results.", "values": {"plasma_frequency_eV": 2.77, "rms_fermi_velocity_1e5_m_per_s": 2.48, "resistivity_times_mean_free_path_1e-16_ohm_m2": 17.8}, "structure": {"cell": {"a": 10.35}, "sites": [["La", "4a", 0, 0, 0], ["La", "24d", 0, 0.25, 0.25], ["Zr", "4b", 0.5, 0.5, 0.5]], "relaxed_in": "r²SCAN", "starting_structure": "a calculated one from the Alexandria database"}, "ground_state": {"method": "r²SCAN", "program": "dft", "energy_above_hull_meV_per_atom": 101, "magnetic_order": "antiferromagnetic"}, "notes_on_the_results": {"notes": ["On their own k-mesh, these sums have 1.65 states per eV and atom at the Fermi level.", "The remaining notes are on the crystal's structure and ground state.", "Only some starts reach its moments, and DFT often gives such a metal moments that the real one lacks, so this one's may not be real."]}, "run_times": {"this_property": ["r²SCAN single point with band energies, 29 runs (16 atoms, 256 k-points, spin-polarised): from 2.4 min (bands at 132 k-points) to 7.9 min (bands at 579 k-points) on 16 vCPUs, summing to 2.3 h.", "BoltzTraP2, band interpolation and Boltzmann transport, 6 runs (16 atoms, 36 bands): from 4 s (28 irreducible k-points) to 51 s (2,480 irreducible k-points) on 4 vCPUs (AMD EPYC), summing to 88 s.", "BoltzTraP2, band interpolation and Boltzmann transport (16 atoms, 36 bands, 6,944 irreducible k-points): 3.9 min on 32 vCPUs (Intel Xeon).", "Together these used 39 vCPU-hours."]}}